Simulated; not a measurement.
{"material": "Sc2Pd", "space_group": "Fd-3m (227)", "method": "Plane-wave PAW DFT in our DFT code, on a perfect, fully ordered crystal, which may really be disordered, or stable only at another pressure or temperature. The main method, r²SCAN, relaxed it at 0 K within its space group, and searched its primitive cell for a lower electronic or magnetic state. Its Fermi surface is in r²SCAN, PBEsol, LAK (the meta-GGA of Lebeda, Aschebrock and Kümmel), HSE06 and r²SCAN with spin–orbit coupling, all from that structure and any moments, with no further search. Spin–orbit coupling is left out unless it's named. The interpolated bands were cut into sheets at a row of energies, for a thermal mean at 295 K, and Chambers's formula was summed over the electrons' semiclassical orbits on them, without magnetic breakdown. Except in any section on phonons, the scattering isn't calculated. Every state is assumed to have either the same mean free path λ or the same relaxation time, whose size then cancels from the weak-field Hall coefficient. In r²SCAN, LAK, HSE06 and r²SCAN with spin–orbit coupling the sheets are the program's coarser ones, since the run with the usual ones failed. The Hall tensors for assumed scattering in r²SCAN, LAK, HSE06 and r²SCAN with spin–orbit coupling, at 295 K, and any bands' parts of them, come instead from further runs, in which our own code summed the weak-field limit of Chambers's formula over the sheets' triangles, with no orbits. Those sheets were cut at the usual accuracy. In r²SCAN and LAK that sum took a denser row of energies, since its terms change sharply with energy.", "definitions": "The Hall tensor R is that of E = (R B) × J, and is negative for electrons. Its mean is a third of its trace. The Hall density is 1/|eR|, from that mean, and counts the carriers only for a single round pocket. ρλ is the resistivity times an equal path, and its mean is that of the mean conductivity. The Hall mobility is the size of the mean R over the mean resistivity, so in an anisotropic metal it mixes directions. It's left out where the anisotropy is extreme, or puts it above the mobility for every choice of axes. The ballistic conductance is per area of the named plane. x lies along a, y in the plane of a and b, and z at right angles to both.", "tests": "Our tests, as shares of a Hall tensor's largest component (or of 0.5e-10 m³/C, if that is more), for assumed scattering: in the main method, finer meshes and sheets moved about 4,000 metals' tensors at 0 K by a median 0.3%, about one in 100 by over 10%, and the worst by 56%. Our own sum over the triangles stands in for the orbits where the usual sheets failed, where ρλ differs over tenfold between directions, or where the tensors at 0 and 295 K lie very far apart. In PBEsol, VASP with BoltzTraP2 repeated 131 cells of up to 8 atoms within a median 2.5% for equal paths and 5% for equal times, though a tenth were over about 20% off, and the worst 73%. The finer settings moved the mean transverse magnetoresistance at 100 T nm by a median 0.3% of itself and up to 20%, where it's over 0.001%. HSE06's k-mesh is twice as coarse as the others', and neither it nor the phonons' meshes were tested.", "lab_check": "Our Hall coefficients missed their lab check, which was fixed beforehand for equal paths. In 15 nonmagnetic compounds at room temperature, two of them silicides and none an aluminide, the main method's differed from the measured ones by a median 59%, with one sign wrong, and 5 of 14 elements' signs were wrong too. For equal times the compounds' differed by 57%, with no sign wrong. With the phonons' own scattering they differed by 39%, with no sign wrong, in the 14 that gave a value. Most of the measurements are of films or were read off figures, and three doubtful ones were left out. Other studies of three of our worst misses, which we looked for only afterwards, differ from those used by up to tenfold and lie nearer to ours, so these figures may overstate our errors up to twofold.", "series": ["The Pd–Sc system: Hall coefficients", "Crystals in Fd-3m with 8 Pd and 4+12 X in the primitive cell: Hall coefficients", "Crystals in Fd-3m with 4+12 Sc and 8 X in the primitive cell: Hall coefficients"], "doubts": ["Some of these results are doubtful; see the notes after them."], "with_the_phonons'_scattering": "Its phonons weren't calculated, so its stability is unchecked too.", "Hall_coefficient_at_295_K_for_assumed_scattering_1e-10_m3_C": {"r²SCAN": {"equal_mean_free_paths": 0.981, "equal_relaxation_times": 3.78}, "LAK": {"equal_mean_free_paths": -0.252, "equal_relaxation_times": 0.424}, "HSE06": {"equal_mean_free_paths": 1.95, "equal_relaxation_times": 4.35}, "r²SCAN with spin–orbit coupling": {"equal_mean_free_paths": 11.5, "equal_relaxation_times": 13.3}}, "no_result": {"PBEsol": "It has a gap, or at least no Fermi surface that could be resolved at 0 K."}, "its_mean_for_equal_paths": {"sign": "The methods disagree on its sign.", "range_across_methods_1e-10_m3_C": 11.8, "as_percent_of_their_mean_size": 320.0, "equal_times_give_the_opposite_sign_in": ["LAK"]}, "from_that_mean": {"r²SCAN": {"sign": "as of holes", "Hall_density_1e22_per_cm3": 6.36, "Hall_density_per_atom": 1.28, "Hall_mobility_for_each_nm_of_path_cm2_V_s": 0.155}, "HSE06": {"sign": "as of holes", "Hall_density_1e22_per_cm3": 3.21, "Hall_density_per_atom": 0.645, "Hall_mobility_for_each_nm_of_path_cm2_V_s": 0.665}, "r²SCAN with spin–orbit coupling": {"sign": "as of holes", "Hall_density_1e22_per_cm3": 0.545, "Hall_density_per_atom": 0.109, "Hall_mobility_for_each_nm_of_path_cm2_V_s": 1.83}}, "by_band_in_r²SCAN_for_equal_paths": {"about": "The bands near the Fermi level, upwards in energy, but for those with next to no part. Two that a screw axis sticks together on a face of the zone count as one.", "bands": [{"percent_of_the_conductivity": 0.0, "part_of_the_mean_Hall_coefficient_1e-10_m3_C": 0.011}, {"percent_of_the_conductivity": 0.0, "part_of_the_mean_Hall_coefficient_1e-10_m3_C": 0.018}, {"percent_of_the_conductivity": 20.0, "part_of_the_mean_Hall_coefficient_1e-10_m3_C": 9.03}, {"percent_of_the_conductivity": 24.4, "part_of_the_mean_Hall_coefficient_1e-10_m3_C": 8.37}, {"percent_of_the_conductivity": 41.3, "part_of_the_mean_Hall_coefficient_1e-10_m3_C": -8.44}, {"percent_of_the_conductivity": 14.1, "part_of_the_mean_Hall_coefficient_1e-10_m3_C": -7.91}, {"percent_of_the_conductivity": 0.2, "part_of_the_mean_Hall_coefficient_1e-10_m3_C": -0.077}, {"percent_of_the_conductivity": 0.0, "part_of_the_mean_Hall_coefficient_1e-10_m3_C": -0.022}]}, "magnetoresistance": {"about": "The rise of the resistivity in a field, in % and to no finer than 0.001, for equal paths. It depends only on the field times the path. A mean is over fields and currents along x, y and z. These values have no lab check.", "transverse_mean": {"r²SCAN": {"100 T nm": 2.0, "1000 T nm": 56.0}, "LAK": {"100 T nm": 1.6, "1000 T nm": 47.0}, "HSE06": {"100 T nm": 1.7, "1000 T nm": 38.0}, "r²SCAN with spin–orbit coupling": {"100 T nm": 1.3, "1000 T nm": 40.0}}, "longitudinal_mean": {"r²SCAN": {"100 T nm": 1.2, "1000 T nm": 24.0}, "LAK": {"100 T nm": 0.91, "1000 T nm": 19.0}, "HSE06": {"100 T nm": 0.94, "1000 T nm": 16.0}, "r²SCAN with spin–orbit coupling": {"100 T nm": 0.63, "1000 T nm": 13.0}}}, "Fermi_surface": {"r²SCAN": {"rho_lambda_1e-16_ohm_m2": 63.2, "mean_speed_1e5_m_s": 1.03, "ballistic_conductance_1e15_S_m2": {"(001)": 0.118, "(110)": 0.117, "(111)": 0.119}}, "LAK": {"rho_lambda_1e-16_ohm_m2": 41.0, "mean_speed_1e5_m_s": 1.33, "ballistic_conductance_1e15_S_m2": {"(001)": 0.183, "(110)": 0.179, "(111)": 0.183}}, "HSE06": {"rho_lambda_1e-16_ohm_m2": 29.2, "mean_speed_1e5_m_s": 1.82, "ballistic_conductance_1e15_S_m2": {"(001)": 0.254, "(110)": 0.253, "(111)": 0.258}}, "r²SCAN with spin–orbit coupling": {"rho_lambda_1e-16_ohm_m2": 62.6, "mean_speed_1e5_m_s": 1.02, "ballistic_conductance_1e15_S_m2": {"(001)": 0.12, "(110)": 0.118, "(111)": 0.121}}}, "at_0_K": {"Hall_coefficient_1e-10_m3_C": {"r²SCAN": {"equal_mean_free_paths": -28.6, "equal_relaxation_times": 3.34}, "PBEsol": "It has a gap, or at least no Fermi surface that could be resolved at 0 K.", "LAK": {"equal_mean_free_paths": -5.05, "equal_relaxation_times": -0.577}, "r²SCAN with spin–orbit coupling": {"equal_mean_free_paths": -13.1, "equal_relaxation_times": 8.02}}, "largest_change_of_a_component_with_finer_meshes_and_sheets_in_r²SCAN": {"equal_mean_free_paths": {"1e-10_m3_C": 0.024, "percent_of_the_largest_component": 0.1}, "equal_relaxation_times": {"1e-10_m3_C": 0.035, "percent_of_the_largest_component": 1.0}}}, "copper_calculated_likewise": {"Hall_coefficient_at_295_K_1e-10_m3_C": {"with_the_phonons'_scattering": {"r²SCAN": -0.399, "PBEsol": -0.389, "RPBE": -0.477}, "equal_mean_free_paths": {"r²SCAN": -0.357, "PBEsol": -0.358, "LAK": -0.35, "HSE06": -0.375}, "equal_relaxation_times": {"r²SCAN": -0.452, "PBEsol": -0.453, "LAK": -0.444, "HSE06": -0.472}}, "transverse_magnetoresistance_at_100_T_nm_percent": {"r²SCAN": 0.027, "PBEsol": 0.027, "LAK": 0.027, "HSE06": 0.028}}, "structure_in_r²SCAN": {"conventional_cell": {"lengths_A": [12.4486, 12.4486, 12.4486], "angles_deg": [90.0, 90.0, 90.0]}, "primitive_vectors_A": [[0.0, 6.2243, 6.2243], [6.2243, 0.0, 6.2243], [6.2243, 6.2243, 0.0]], "fractional_sites": [["Sc", 0.625, 0.625, 0.625], ["Sc", 0.625, 0.625, 0.125], ["Sc", 0.625, 0.125, 0.625], ["Sc", 0.125, 0.625, 0.625], ["Sc", 0.434, 0.066, 0.066], ["Sc", 0.066, 0.434, 0.434], ["Sc", 0.066, 0.434, 0.066], ["Sc", 0.434, 0.066, 0.434], ["Sc", 0.066, 0.066, 0.434], ["Sc", 0.434, 0.434, 0.066], ["Sc", 0.816, 0.184, 0.816], ["Sc", 0.184, 0.816, 0.184], ["Sc", 0.184, 0.816, 0.816], ["Sc", 0.816, 0.184, 0.184], ["Sc", 0.184, 0.184, 0.816], ["Sc", 0.816, 0.816, 0.184], ["Pd", 0.8396, 0.8396, 0.8396], ["Pd", 0.8396, 0.8396, 0.4811], ["Pd", 0.8396, 0.4811, 0.8396], ["Pd", 0.4811, 0.8396, 0.8396], ["Pd", 0.4104, 0.4104, 0.7689], ["Pd", 0.4104, 0.4104, 0.4104], ["Pd", 0.4104, 0.7689, 0.4104], ["Pd", 0.7689, 0.4104, 0.4104]]}, "notes_on_the_results": {"doubts": ["It has a gap, or nearly one, in PBEsol, so it may be no metal.", "In HSE06 the program warned of a possible lower state, with a gap or unpaired spins, though true metals can get that warning too. None was searched for.", "In r²SCAN its bands' parts of the mean Hall coefficient for equal paths nearly cancel, so unequal scattering could change even its sign.", "In r²SCAN with spin–orbit coupling the Hall tensor's terms change sharply with energy, which our row of energies may not resolve, so at 295 K it may be 10% off or more."]}, "run_times": ["r²SCAN relaxation of the crystal, with a search for lower electronic states, in our DFT code (24 atoms): 187 s on 32 vCPUs (Intel Xeon).", "r²SCAN Fermi sheets at 295 K, with their orbits in a magnetic field, in our DFT code, in which at least one calculation stopped for want of memory: 85 s on 16 vCPUs (AMD EPYC 9R45).", "r²SCAN Fermi sheets at 295 K, with their orbits in a magnetic field, in our DFT code (24 atoms): 117 s on 16 vCPUs (AMD EPYC).", "r²SCAN Fermi sheets at 0 K, with their orbits in a magnetic field, in our DFT code, 2 runs (24 atoms): 21 to 105 s each on 16 vCPUs (AMD EPYC, Intel Xeon).", "PBEsol Fermi sheets at 295 K, with their orbits in a magnetic field, in our DFT code, in which at least one calculation stopped for want of memory: 119 s on 16 vCPUs (AMD EPYC).", "PBEsol Fermi sheets at 295 K, with their orbits in a magnetic field, in our DFT code (24 atoms): 73 s on 16 vCPUs (Intel Xeon).", "PBEsol Fermi sheets at 0 K, with their orbits in a magnetic field, in our DFT code (24 atoms): 11 s on 16 vCPUs (AMD EPYC 9R45).", "LAK Fermi sheets at 295 K, with their orbits in a magnetic field, in our DFT code, in which at least one calculation stopped for want of memory: 382 s on 16 vCPUs (Intel Xeon).", "LAK Fermi sheets at 295 K, with their orbits in a magnetic field, in our DFT code (24 atoms): 107 s on 16 vCPUs (Intel Xeon).", "LAK Fermi sheets at 0 K, with their orbits in a magnetic field, in our DFT code (24 atoms): 75 s on 16 vCPUs (AMD EPYC 9755).", "HSE06 Fermi sheets at 295 K, with their orbits in a magnetic field, in our DFT code, in which at least one calculation stopped for want of memory: 574 s on 16 vCPUs (Intel Xeon).", "HSE06 Fermi sheets at 295 K, with their orbits in a magnetic field, in our DFT code (24 atoms): 68 s on 16 vCPUs (AMD EPYC 9R45).", "r²SCAN with spin–orbit coupling Fermi sheets at 295 K, with their orbits in a magnetic field, in our DFT code, in which at least one calculation stopped for want of memory: 435 s on 16 vCPUs (AMD EPYC).", "r²SCAN with spin–orbit coupling Fermi sheets at 295 K, with their orbits in a magnetic field, in our DFT code (24 atoms): 394 s on 16 vCPUs (Intel Xeon).", "r²SCAN with spin–orbit coupling Fermi sheets at 0 K, with their orbits in a magnetic field, in our DFT code (24 atoms): 211 s on 16 vCPUs (AMD EPYC 9755).", "r²SCAN Fermi sheets at 295 K, for the sum over their triangles, in our DFT code, in which at least one calculation stopped for want of memory, 2 runs: 153 to 360 s each on 16 vCPUs (AMD EPYC, Intel Xeon).", "r²SCAN Fermi sheets at 295 K, for the sum over their triangles, in our DFT code, 2 runs (24 atoms): 316 to 574 s each on 32 vCPUs (AMD EPYC, Intel Xeon).", "LAK Fermi sheets at 295 K, for the sum over their triangles, in our DFT code, in which at least one calculation stopped for want of memory, 2 runs: 168 to 328 s each on 16 vCPUs (AMD EPYC, Intel Xeon).", "LAK Fermi sheets at 295 K, for the sum over their triangles, in our DFT code, 2 runs (24 atoms): 540 to 653 s each on 32 vCPUs (Intel Xeon).", "HSE06 Fermi sheets at 295 K, for the sum over their triangles, in our DFT code, in which at least one calculation stopped for want of memory: 889 s on 16 vCPUs (Intel Xeon).", "HSE06 Fermi sheets at 295 K, for the sum over their triangles, in our DFT code (24 atoms): 733 s on 32 vCPUs (AMD EPYC).", "r²SCAN with spin–orbit coupling Fermi sheets at 295 K, for the sum over their triangles, in our DFT code, in which at least one calculation stopped for want of memory: 302 s on 16 vCPUs (AMD EPYC).", "r²SCAN with spin–orbit coupling Fermi sheets at 295 K, for the sum over their triangles, in our DFT code (24 atoms): 868 s on 32 vCPUs (Intel Xeon)."]}